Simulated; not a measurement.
{"formula": "Rb2Ag2NpSe4", "space_group": "C2/m", "property": "band gap", "method": {"name": "HSE06, without phonons or spin–orbit coupling", "program": "dft", "known_error": "We have no test on such magnets, and in our tests on four magnetic dioxides of actinides HSE06 missed the measured gap by 0.3 eV on average."}, "notes": ["Whether the gap is direct is judged in the zone of the magnetic cell, which is twice as large as the crystal's primitive cell and folds its bands.", "Spin–orbit coupling, which is left out, splits a partly filled f shell, and may change this gap markedly.", "The remaining notes are on the crystal's structure and ground state.", "A partly filled 5f shell has several states in r²SCAN, and a calculation can end in one that is up to 0.1 eV per atom above the lowest, with another gap and another ranking of the magnetic orders.", "The ground state's moments on neptunium are the spins alone, without the orbital moments that spin–orbit coupling brings. The real moments on neptunium, and their order, may be quite different, or they may vanish.", "r²SCAN puts the filled 5f levels of neptunium too high and the empty ones too low, so the real gap may be much wider than r²SCAN's.", "r²SCAN+rVV10 can choose the wrong magnetic order, or give one to a crystal that really has none."], "structure": {"cell": {"a": 15.424, "b": 4.244, "c": 8.103, "beta": 109.83}, "sites": [["Rb", "4i", 0.1344, 0, 0.5702], ["Ag", "4i", 0.3176, 0, 0.0171], ["Np", "2a", 0, 0, 0], ["Se", "4i", 0.1919, 0, 0.192], ["Se", "4i", 0.4888, 0, 0.2341]], "relaxed_in": "r²SCAN+rVV10", "starting_structure": "a calculated one from the Alexandria database"}, "values": {"band_gap_eV": 1.4, "gap_type": "indirect", "least_direct_gap_eV": 1.55, "band_gap_with_spin_orbit_eV": null}, "ground_state": {"method": "r²SCAN+rVV10", "program": "dft", "energy_above_hull_meV_per_atom": 0, "band_gap_eV": 0.73, "band_gap_with_spin_orbit_eV": 0.67, "magnetic_order": "antiferromagnetic"}, "notes_on_the_results": {"notes": ["HSE06 with spin–orbit coupling isn't set up here for magnets. The change that the coupling makes in r²SCAN+rVV10 would leave a gap of 1.35 eV, but what it does to this partly filled shell there needn't hold in HSE06."]}, "run_times": {"this_property": ["HSE06 single point with band energies, 2 runs (18 atoms, 3×3×3 k-mesh, bands at 8 k-points, spin-polarised): 12 to 42 min each on 32 vCPUs.", "PBEsol+U single point, 2 runs (18 atoms, 8 k-points, spin-polarised): 43 s to 7.2 min each on 4 vCPUs (Intel Xeon).", "PBEsol+U search for the lowest filling of the orbitals (18 atoms, 8 k-points, spin-polarised, light settings): 11 min on 4 vCPUs (Intel Xeon).", "Together these used 30 vCPU-hours."]}}